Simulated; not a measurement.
{"formula": "Ca2Pd17", "space_group": "R-3m", "property": "optical response and colour of a metal", "method": {"name": "r²SCAN", "program": "dft", "known_error": "In our tests on 21 metals, its reflectance near 633 nm missed the measured one by 4 percentage points in the median, but by 19 to 28 in copper, TiN and AuAl₂, and in an earlier test by 38 in VN."}, "notes": ["The spectrum is that of independent particles, without local fields or spin–orbit coupling. The free electrons' damping isn't calculated, but taken as 0.1 eV. The transitions between bands are smeared by 0.1 eV, and their lifetimes, which would smooth peaks and dips, are left out.", "A reflectance is a flat surface's at normal incidence, and the colour is that of its mirror reflection in daylight. They and ε are means over polarisations. The film is free-standing and has that mean ε, and the sunlight is AM1.5G. The sphere is far smaller than the wavelength, and a value for a range is a mean over photon energy.", "The lowest plasmon is taken as the first energy at which ε₁ rises through zero with an ε₂ under 2, or under 5 if that zero is sharp. The strongest peak of energy loss can lie far higher."], "values": {"unscreened_plasma_energy_of_free_electrons_eV": 2.85, "least_unscreened_plasma_energy_over_polarisations_eV": 2.75, "polarisation_of_plasmon_and_onset": "none, as they are those of the mean ε", "lowest_plasmon_eV": 7.68, "interband_onset_eV": null, "reflectance_percent": {"450 nm": 57, "550 nm": 61, "633 nm": 65, "650 nm": 65}, "permittivity_at_633_nm": {"ε1": -9.9, "ε2": 18}, "interband_ε2": {"0.5 eV": 103, "0.75 eV": 70, "1 eV": 44, "1.25 eV": 33, "1.5 eV": 25, "2 eV": 18, "3 eV": 11, "5 eV": 4.9}, "plasmonic_quality_−ε1/ε2_at_633_nm": 0.54, "colour_CIELAB": {"L*": 82, "a*": 1, "b*": 4, "C*": 4}, "sunlight_absorbed_by_an_opaque_piece_percent": 33, "daylight_through_a_10_nm_film_percent": 26, "width_of_hyperbolic_range_eV": 0.0, "absorption_of_a_small_sphere_in_water_um2_per_um3": {"400 to 700 nm": 18, "700 to 1350 nm": 4.2}, "mean_interband_ε2_from_800_to_2500_nm": 51}, "structure": {"cell": {"a": 9.094, "c": 13.39}, "sites": [["Ca", "6c", 0, 0, 0.3366], ["Pd", "6c", 0, 0, 0.0996], ["Pd", "9d", 0.5, 0, 0.5], ["Pd", "18f", 0.3023, 0, 0], ["Pd", "18h", 0.1646, 0.8354, 0.488]], "relaxed_in": "r²SCAN", "starting_structure": "a calculated one from the Alexandria database"}, "ground_state": {"method": "r²SCAN", "program": "dft", "energy_above_hull_meV_per_atom": 33, "magnetic_order": "none"}, "notes_on_the_results": {"notes": ["The free electrons' plasma energy is 2.85 eV (2.9 across c and 2.8 along c). With the transitions between bands, the lowest plasmon lies at 7.68 eV, where the mean ε₁ rises through zero and ε₂, with the free electrons' part, is 1.4. By axis, the lowest plasmons are: 7.74 eV across c and 7.57 eV along c.", "The mean ε₂ of the transitions between bands is already over 1 at 0.3 eV, the lowest energy that is looked at, so no onset is given. A clear window, in which it stays under 1 just above the plasmon, is looked for only where the plasmon lies under 5 eV.", "At 633 nm, depending on the polarisation, it reflects 64% across c and 67% along c, a contrast of 3 points.", "The absorption of a small sphere of it in water has no strong, clear peak between 0.5 and 5 eV, but rises to 111 μm² per μm³ by 5 eV. The sphere's plasmon needs ε₁ near −3.5 and a small ε₂.", "From 7.58 eV to 7.73 eV, ε₁ is negative for one polarisation and positive for another. But to count as hyperbolic it has to be larger in size than ε₂ in both, and no such range is 0.05 eV wide. Within that stretch it comes nearest at 7.66 eV, where ε is −0.13 + 1.4i across c and 0.14 + 1.4i along c."]}, "run_times": {"this_property": ["r²SCAN single point with independent-particle optics (19 atoms, 200 k-points, 354 bands, k·p interpolation between the k-points): 9.1 min on 4 vCPUs (Intel Xeon)."]}}